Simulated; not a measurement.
{"formula": "Na3NbSe4", "space_group": "P-43m", "property": "electric field gradients and quadrupole couplings", "method": {"name": "r²SCAN+rVV10", "program": "dft", "known_error": "In our tests on 74 crystals, 83 quadrupole couplings of various elements lay typically 10% from the measured ones, and within 25% four times in five, though small ones can be far off."}, "notes": ["The gradients are for atoms at rest. Vzz is the tensor's principal value of largest size. A coupling is the size of eQVzz/h, for the isotope's tabulated quadrupole moment Q (Stone, IAEA, INDC(NDS)-0833, 2021).", "The remaining notes are on the crystal's structure and ground state.", "The gap in r²SCAN+rVV10 is typically 20 to 30% too narrow, by our tests."], "values": {"sites": {"Na": {"Vzz_1e21_V_per_m2": -0.97, "asymmetry": 0.0, "Vzz_axis": "along ⟨100⟩", "isotope": "23Na", "quadrupole_coupling_size_MHz": 2.45, "highest_NQR_line_MHz": 1.22}, "Nb": {"Vzz_1e21_V_per_m2": 0.0}, "Se": {"Vzz_1e21_V_per_m2": 0.9, "asymmetry": 0.0}}}, "structure": {"cell": {"a": 7.062}, "sites": [["Na", "3c", 0, 0.5, 0.5], ["Nb", "1b", 0.5, 0.5, 0.5], ["Se", "4e", 0.3028, 0.3028, 0.3028]], "relaxed_in": "r²SCAN+rVV10", "starting_structure": "a calculated one from the Open Quantum Materials Database"}, "ground_state": {"method": "r²SCAN+rVV10", "program": "dft", "energy_above_hull_meV_per_atom": 109, "magnetic_order": "none"}, "notes_on_the_results": {"notes": ["Among the atoms of Na, Vzz lies along 3 different directions.", "The remaining notes are on the crystal's structure and ground state.", "The crystal lies 109 meV per atom above another structure of this formula, one built by analogy with a form of Na₃NbO₄, in space group C2/m."]}, "run_times": {"this_property": ["r²SCAN+rVV10 single point with electric field gradients (8 atoms, 108 k-points): 19 s on 4 vCPUs (Intel Xeon)."]}}